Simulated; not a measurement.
{"material": "MoSiGeN₄ (N–Si–N–Mo–N–Ge–N from the bottom) on MoSi₂N₄, antiparallel", "series": ["One layer on MoSi₂N₄, antiparallel, on a common lattice: the upper layer changes", "MoSiGeN₄ (N–Si–N–Mo–N–Ge–N from the bottom) on one layer, antiparallel, on a common lattice: the lower layer changes"], "method": "Plane-wave PAW DFT in VASP, with static nuclei and a dipole correction, for a free-standing stack. It's relaxed in r²SCAN+rVV10 at 550 eV and 15×15 k-points, and again in each of rev-vdW-DF2, optB86b-vdW and LDA, on that method's own lattice. The layers are strained to one lattice, at which their tensions cancel, so there is no moiré. HSE06-D3(BJ) gives single points on the r²SCAN+rVV10 structures, at 450 eV and 6×6 k-points. Levels are generalised Kohn–Sham ones, on the mesh and the lines of symmetry, or for HSE06 on its mesh and at the main method's edges and valleys. Spin–orbit coupling is left out unless it's named, and starts with spin were tried in r²SCAN+rVV10. Each layer's type of structure is assumed, and it may never have been made in that form. The whole upper layer is shifted along the cell's long diagonal, and at each shift only its mean place in the plane is held. Each stacking keeps its symmetry, which in the hollows is threefold. Barriers and stresses are read from a Fourier series through those energies and slopes. Real bilayers switch by moving their walls, so the barrier gives no coercive field. The FFT grids are set by hand, so that compared runs share them, and VASP warns wherever one is under its accurate size.", "definitions": "In the eclipsed stacking the facing anions lie over each other, and the hollow ones are a third and two thirds of the cell's long diagonal from it. A stacking's letters are its planes' sites from the bottom, with capitals for the anions and a space between layers. Two layers are parallel if the sites run the same way from the first plane of each to its second. The binding energy is against the layers alone on the same lattice, per area of one interface, and a spacing is between the facing planes of atoms. The potential's step is the electrostatic potential in the vacuum above less that below, and so is positive where the dipole points up. An electron's vacuum level is that much higher below than above. The polarisation is the dipole per area, which is ε₀ times the step. The moved electrons are those that cross the middle of a gap as the layers are put together.", "known_errors": ["Against measurements, r²SCAN+rVV10's mean absolute error, as a share of their mean, is 16% for the steps of BN's and four dichalcogenides' parallel stacks of 2 to 6 layers (chiefly Wang et al., arXiv:2108.07659, and Cao et al., arXiv:2407.20303; 14 values, mostly too low; 18% in changes between like cases, with 13 of 16 the right way; mark met); 2.8% for a BN bilayer's steps up to 1.7 GPa (arXiv:2609.30491; 5 values, mostly too high; 13% in changes between like cases, with 10 of 10 the right way; mark met); 6% for the splittings at K between the layers of WSe₂ (2 values; 36% in changes between like cases, with 1 of 1 the right way; mark met); 7% for bilayers' shear modes (10 values, mostly too low; 29% in changes between like cases, with 4 of 4 the right way; mark met); 6% for their breathing modes (7 values, mostly too low; 48% in changes between like cases, with 5 of 5 the right way; mark met); 51% for a shear wall's width in WS₂ (Weston et al., arXiv:1911.12664, who don't define it; 1 value, too high; mark missed); 0.3% for hexagonal layers' lattice constants, against their bulk crystals' (11 values, mostly too high; 2.2% in changes between like cases, with 53 of 53 the right way; mark met); 1.6% for the distances between layers' middles, against their bulk crystals' (13 values, mostly too high; 3.4% in changes between like cases, with 67 of 67 the right way; mark met). The marks are our own, and were set beforehand.", "Barriers and binding energies weren't checked against measurements. In an early sample of these bilayers, the bridge's energy differs from the RPA's by 6% (40 cases, and 30% at worst) in r²SCAN+rVV10, and by 77% (40 cases, mostly above, and 124% at worst) in HSE06-D3(BJ). Neither the RPA nor HSE06-D3(BJ) has its own spacings, on which that energy depends steeply.", "The LDA has no long-range dispersion. Its binding energies in an early sample of bilayers differ from r²SCAN+rVV10's by 34% (144 cases, mostly below, and 50% at worst).", "In an early sample, Quantum ESPRESSO differs from VASP by 7% (47 cases, mostly below, and at worst −9.9 against +1.9 mV) in the step, and 11% (56 cases, mostly below, and 18% at worst) in the bridge's energy. Each such percentage is the sum of the differences' sizes over the sum of the values'. A later case can differ by more than the sample's worst.", "A Janus layer's own step differs between the codes through Quantum ESPRESSO's potentials, which were made for PBE. In one MoSSe layer its step is 11% under VASP's with PseudoDojo's and 5% over with SG15's, while harder potentials move VASP's by under 2%.", "Band edges and gaps weren't checked against measurements. These methods' gaps, HSE06's included, are usually under a free layer's quasiparticle gap."], "layers_from_the_bottom": [{"layer": "MoSi₂N₄", "structure": "of MoSi₂N₄'s type", "r²SCAN+rVV10": {"own_lattice_constant_A": 2.891, "strain_percent": 0.85, "size_of_its_own_step_V": 0.0}}, {"layer": "MoSiGeN₄ (N–Si–N–Mo–N–Ge–N from the bottom)", "structure": "of MoSi₂N₄'s type", "r²SCAN+rVV10": {"own_lattice_constant_A": 2.942, "strain_percent": -0.91, "size_of_its_own_step_V": 0.579}}], "symmetry": "The two hollow stackings aren't related by symmetry, so they can differ in energy, and their dipoles needn't be opposite.", "lattice_constant_A": {"r²SCAN+rVV10": 2.915, "rev-vdW-DF2": 2.928, "optB86b-vdW": 2.927, "LDA": 2.902}, "binding_energy_in_the_lower_hollow_meV_per_A2": {"r²SCAN+rVV10": 29.44, "LDA": 12.53}, "stackings": {"first hollow": {"sites": "AbBcBbA BaAcAaB", "spacing_A": {"r²SCAN+rVV10": 2.886, "rev-vdW-DF2": 2.878, "optB86b-vdW": 2.871, "LDA": 2.832}, "potential's_step_mV": {"r²SCAN+rVV10": -580.5, "rev-vdW-DF2": -572.3, "optB86b-vdW": -569.1, "LDA": -568.1, "HSE06-D3(BJ)": -586.1}, "upward_force_left_on_the_upper_layer_eV_per_A_per_cell": {"HSE06-D3(BJ)": -0.087}, "electrons_moved_up_1e12_per_cm2": {"r²SCAN+rVV10": [0.0]}, "shear_mode_of_rigid_layers_per_cm": {"r²SCAN+rVV10": 24.7, "rev-vdW-DF2": 24.1, "optB86b-vdW": 24.2, "LDA": 25.3}, "breathing_mode_of_rigid_layers_per_cm": {"r²SCAN+rVV10": 34.4, "rev-vdW-DF2": 32.9, "optB86b-vdW": 33.2, "LDA": 30.7}, "gap_eV": {"r²SCAN+rVV10": 1.643, "rev-vdW-DF2": 1.503, "rev-vdW-DF2 with spin–orbit coupling": 1.499, "optB86b-vdW": 1.506, "LDA": 1.49, "HSE06": 2.082}, "valence_and_conduction_edges_against_the_vacuum_above_eV": {"r²SCAN+rVV10": [-5.903, -4.259], "rev-vdW-DF2": [-6.017, -4.514], "rev-vdW-DF2 with spin–orbit coupling": [-6.018, -4.519], "optB86b-vdW": [-5.974, -4.468], "LDA": [-5.98, -4.49], "HSE06": [-6.293, -4.21]}, "their_places": {"r²SCAN+rVV10": ["Γ, with 38% and 62% on the layers from the bottom", "K, with 0% and 100% on the layers from the bottom"], "rev-vdW-DF2 with spin–orbit coupling": ["Γ, with 48% and 52% on the layers from the bottom", "K, with 0% and 100% on the layers from the bottom"], "HSE06": ["Γ, with 25% and 75% on the layers from the bottom", "K, with 0% and 100% on the layers from the bottom"]}}, "second hollow": {"sites": "AbBcBbA CbBaBbC", "energy_over_the_first_hollow_meV_per_cell": {"r²SCAN+rVV10": 43.9, "rev-vdW-DF2": 42.45, "optB86b-vdW": 42.25, "LDA": 43.93, "HSE06-D3(BJ)": 64.08}, "spacing_A": {"r²SCAN+rVV10": 3.125, "rev-vdW-DF2": 3.128, "optB86b-vdW": 3.118, "LDA": 3.186}, "potential's_step_mV": {"r²SCAN+rVV10": -581.7, "rev-vdW-DF2": -572.5, "optB86b-vdW": -569.3, "LDA": -568.9, "HSE06-D3(BJ)": -586.9}, "upward_force_left_on_the_upper_layer_eV_per_A_per_cell": {"HSE06-D3(BJ)": -0.056}, "electrons_moved_up_1e12_per_cm2": {"r²SCAN+rVV10": [0.0]}, "shear_mode_of_rigid_layers_per_cm": {"r²SCAN+rVV10": 9.3, "rev-vdW-DF2": 8.5, "optB86b-vdW": 8.8, "LDA": 6.3}, "breathing_mode_of_rigid_layers_per_cm": {"r²SCAN+rVV10": 30.0, "rev-vdW-DF2": 28.8, "optB86b-vdW": 29.3, "LDA": 22.5}, "gap_eV": {"r²SCAN+rVV10": 1.658, "rev-vdW-DF2": 1.519, "rev-vdW-DF2 with spin–orbit coupling": 1.516, "optB86b-vdW": 1.523, "LDA": 1.512, "HSE06": 2.095}, "valence_and_conduction_edges_against_the_vacuum_above_eV": {"r²SCAN+rVV10": [-5.919, -4.26], "rev-vdW-DF2": [-6.034, -4.514], "rev-vdW-DF2 with spin–orbit coupling": [-6.035, -4.519], "optB86b-vdW": [-5.991, -4.468], "LDA": [-6.002, -4.49], "HSE06": [-6.307, -4.212]}, "their_places": {"r²SCAN+rVV10": ["Γ, with 35% and 65% on the layers from the bottom", "K, with 0% and 100% on the layers from the bottom"], "rev-vdW-DF2 with spin–orbit coupling": ["Γ, with 46% and 54% on the layers from the bottom", "K, with 0% and 100% on the layers from the bottom"], "HSE06": ["Γ, with 20% and 80% on the layers from the bottom", "K, with 0% and 100% on the layers from the bottom"]}}, "bridge": {"sites": "midway between the hollows", "energy_over_the_first_hollow_meV_per_cell": {"r²SCAN+rVV10": 36.47, "LDA": 35.51, "HSE06-D3(BJ)": 51.71}, "spacing_A": {"r²SCAN+rVV10": 3.083, "LDA": 3.11}, "potential's_step_mV": {"r²SCAN+rVV10": -581.5, "LDA": -568.5, "HSE06-D3(BJ)": -587.9}, "upward_force_left_on_the_upper_layer_eV_per_A_per_cell": {"HSE06-D3(BJ)": -0.065}}, "eclipsed": {"sites": "AbBcBbA AcCbCcA", "energy_over_the_first_hollow_meV_per_cell": {"r²SCAN+rVV10": 85.65, "rev-vdW-DF2": 78.39, "optB86b-vdW": 79.76, "LDA": 66.21, "HSE06-D3(BJ)": 119.66}, "spacing_A": {"r²SCAN+rVV10": 3.483, "rev-vdW-DF2": 3.475, "optB86b-vdW": 3.461, "LDA": 3.621}, "potential's_step_mV": {"r²SCAN+rVV10": -580.6, "rev-vdW-DF2": -572.5, "optB86b-vdW": -568.8, "LDA": -567.9, "HSE06-D3(BJ)": -587.2}, "upward_force_left_on_the_upper_layer_eV_per_A_per_cell": {"HSE06-D3(BJ)": -0.062}}}, "sliding_between_the_hollows": {"change_in_the_step_from_the_first_to_the_second_mV": {"r²SCAN+rVV10": -1.2, "rev-vdW-DF2": -0.2, "optB86b-vdW": -0.2, "LDA": -0.8, "HSE06-D3(BJ)": -0.8}, "half_the_change_in_polarisation_pC_per_m": {"r²SCAN+rVV10": 0.005, "rev-vdW-DF2": 0.001, "optB86b-vdW": 0.001, "LDA": 0.003, "HSE06-D3(BJ)": 0.003}, "methods_agree_on_that_change's_sign": "too small to tell in some", "methods_agree_on_the_lower_hollow": "yes", "barrier_from_the_lower_hollow_meV_per_cell": {"r²SCAN+rVV10": 44.5, "LDA": 44.13}, "barrier_from_the_lower_hollow_meV_per_A2": {"r²SCAN+rVV10": 6.046, "LDA": 6.05}, "barrier_from_the_higher_hollow_meV_per_cell": {"r²SCAN+rVV10": 0.6, "LDA": 0.19}, "largest_shear_stress_out_of_the_lower_hollow_MPa": {"r²SCAN+rVV10": 1263.0, "rev-vdW-DF2": 1182.0, "optB86b-vdW": 1188.0, "LDA": 1258.0}}, "r²SCAN+rVV10_along_the_long_diagonal": {"shift_from_the_eclipsed_stacking_A": [0.0, 0.842, 1.683, 2.104, 2.525, 2.946, 3.366, 4.208], "energy_meV_per_cell": [85.65, 56.05, 0.0, 15.41, 36.47, 44.32, 43.9, 64.63], "spacing_A": [3.483, 3.223, 2.886, 2.963, 3.083, 3.131, 3.125, 3.291], "potential's_step_mV": [-580.6, -581.2, -580.5, -580.2, -581.5, -580.6, -581.7, -581.0]}, "r²SCAN+rVV10_structure_in_the_first_hollow": {"cell_A": [[2.5248, -1.4577, 0.0], [2.5248, 1.4577, 0.0], [0.0, 0.0, 32.0]], "fractional_positions": {"N": "0.0000 0.0000 0.2346; 0.3333 0.3333 0.3040; 0.3333 0.3333 0.3815; 0.0000 0.0000 0.4507; 0.3333 0.3333 0.5409; 0.0000 0.0000 0.6102; 0.0000 0.0000 0.6875; 0.3333 0.3333 0.7654", "Si": "0.3333 0.3333 0.2497; 0.3333 0.3333 0.4357; 0.0000 0.0000 0.5559", "Mo": "0.6667 0.6667 0.3427; 0.6667 0.6667 0.6489", "Ge": "0.0000 0.0000 0.7453"}}, "run_times": ["r²SCAN+rVV10 relaxation in VASP, 15 runs (7 to 14 atoms): 112 to 1,412 s each on 16 vCPUs (AMD EPYC, Intel Xeon).", "r²SCAN+rVV10 relaxation in VASP, 6 runs (14 atoms): 776 to 1,842 s each on 32 vCPUs (AMD EPYC, Intel Xeon).", "r²SCAN+rVV10 single point and bands in VASP, 2 runs (14 atoms): 426 to 617 s each on 32 vCPUs (AMD EPYC).", "r²SCAN+rVV10 single points in VASP, 2 runs (14 atoms): 1,126 to 1,510 s each on 16 vCPUs (AMD EPYC).", "rev-vdW-DF2 relaxation in VASP, 6 runs (7 atoms): 80 to 372 s each on 8 vCPUs (AMD EPYC, Intel Xeon).", "rev-vdW-DF2 relaxation in VASP, 12 runs (7 to 14 atoms): 178 to 1,519 s each on 16 vCPUs (AMD EPYC, Intel Xeon).", "rev-vdW-DF2 single point and bands in VASP, 2 runs (14 atoms): 174 to 226 s each on 32 vCPUs (AMD EPYC).", "rev-vdW-DF2 single point and bands with spin–orbit coupling in VASP, 2 runs (14 atoms): 1,657 to 2,306 s each on 32 vCPUs (AMD EPYC).", "rev-vdW-DF2 single points in VASP, 2 runs (14 atoms): 528 to 738 s each on 16 vCPUs (AMD EPYC).", "optB86b-vdW relaxation in VASP, 6 runs (7 atoms): 83 to 383 s each on 8 vCPUs (AMD EPYC, Intel Xeon).", "optB86b-vdW relaxation in VASP, 12 runs (7 to 14 atoms): 184 to 2,037 s each on 16 vCPUs (AMD EPYC, Intel Xeon).", "optB86b-vdW single point and bands in VASP, 2 runs (14 atoms): 151 to 476 s each on 32 vCPUs (AMD EPYC, Intel Xeon).", "optB86b-vdW single points in VASP, 2 runs (14 atoms): 691 to 743 s each on 16 vCPUs (AMD EPYC).", "LDA relaxation in VASP, 6 runs (7 atoms): 63 to 186 s each on 8 vCPUs (AMD EPYC, Intel Xeon).", "LDA relaxation in VASP, 12 runs (7 to 14 atoms): 165 to 1,780 s each on 16 vCPUs (AMD EPYC, Intel Xeon).", "LDA single point and bands in VASP, 2 runs (14 atoms): 205 to 325 s each on 32 vCPUs (AMD EPYC).", "LDA single points in VASP, 2 runs (14 atoms): 725 to 729 s each on 16 vCPUs (AMD EPYC).", "HSE06-D3(BJ) single point in VASP, 4 runs (14 atoms): 1,079 to 2,613 s each on 32 vCPUs (AMD EPYC, Intel Xeon).", "r²SCAN+rVV10 single points with spin in VASP, 2 runs (14 atoms): 1,289 to 2,845 s each on 16 vCPUs (AMD EPYC).", "r²SCAN+rVV10 single points of the layers, together and alone, in VASP, 2 runs (14 atoms): 485 to 711 s each on 16 vCPUs (AMD EPYC)."]}